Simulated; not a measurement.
{"formula": "MgHgCd2Se4", "space_group": "I-42m", "property": "band gap under pressure", "method": {"name": "r²SCAN+rVV10, from cells of slightly less and more volume with the shape and atoms relaxed, at 0 K", "program": "dft", "known_error": "In our tests of r²SCAN on nine mostly stiff crystals without moments, the gap's dE/d ln V was on average 1.0 eV from the measured one and its dE/dP 7 meV per GPa, though a soft crystal's error per GPa can be many times that."}, "notes": ["The slopes leave out spin–orbit coupling, which can change them.", "The remaining notes are on the crystal's structure and ground state.", "Without spin–orbit coupling, a narrow gap in r²SCAN+rVV10 of a compound of Sb, Te, Hg or Tl can be too wide as well as too narrow.", "With spin–orbit coupling a gap in r²SCAN+rVV10 is usually too narrow, so it needn't be nearer the real one than the gap without."], "structure": {"cell": {"a": 6.058, "c": 12.169}, "sites": [["Mg", "2a", 0, 0, 0], ["Hg", "2b", 0, 0, 0.5], ["Cd", "4d", 0, 0.5, 0.25], ["Se", "8i", 0.2423, 0.2423, 0.1232]], "relaxed_in": "r²SCAN+rVV10", "starting_structure": "a calculated one from the Alexandria database"}, "values": {"gap_slope_with_pressure_meV_per_GPa": 48.9, "gap_slope_with_log_volume_eV": -2.58, "least_direct_gap_slope_with_log_volume_eV": -2.58, "hydrostatic_bulk_modulus_GPa": 52.7}, "ground_state": {"method": "r²SCAN+rVV10", "program": "dft", "energy_above_hull_meV_per_atom": 18, "band_gap_eV": 1.11, "band_gap_with_spin_orbit_eV": 1.01, "magnetic_order": "none"}, "notes_on_the_results": {"notes": ["With 2% less and more volume (steps of 0.02 in ln V), and the shape and atoms relaxed, the pressure changes by +1.10 and −1.01 GPa, which is a bulk modulus of 52.7 GPa. Each 1% of volume changes a by 0.35% and c by 0.31%.", "The r²SCAN+rVV10 gap changes by +52 meV when squeezed and by −51 meV when stretched, so dE/d ln V is −2.58 eV and dE/dP is 48.9 meV per GPa.", "The gap stays direct, so the least direct gap has nearly the same slope."]}, "run_times": {"this_property": ["r²SCAN+rVV10 relaxation in a fixed cell, 5 runs (8 atoms, 200 k-points): from 9 s (1 step) to 28 s (3 steps) on 16 vCPUs (AMD EPYC), summing to 80 s.", "r²SCAN+rVV10 single point with band energies, 3 runs (8 atoms): from 15 s (75 k-points, bands at 31 k-points) to 28 s (75 k-points, bands at 37 k-points) on 4 vCPUs (AMD EPYC), summing to 58 s.", "Together these used 25 vCPU-minutes."]}}